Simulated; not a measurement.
{"material": "amorphous Ta₂₀Te₈₀ oxide", "nominal_atomic_percent": {"O": 67.74, "Ta": 6.45, "Te": 25.81}, "how_its_cells_were_made": "The learned potential PET-MAD-S 1.6 cooled 6 melts of about 98 atoms (starting temperature 2600 to 3300 K) at 57 to 72 K/ps, with its pressure corrected to DFT's, to 45% of their starting temperature, and then to 300 K in a few ps. VASP, in r²SCAN+rVV10 without spin, then relaxed each glass's atoms and volume at 0 K. Springs kept the hot anions from pairing. So fast a quench leaves more disorder than a real glass has, and the composition may really crystallise or unmix.", "cells": 6, "density": {"method": "The volume that VASP's r²SCAN+rVV10 gave after the learned potential's quench.", "known_error": "It was 4% from the measured density (root mean square) in 45 oxide glasses and dense films.", "g_per_cm3": 5.96}, "thermal_conductivity": {"method": "Calculated by the harmonic theory of Allen and Feldman, in r²SCAN+rVV10 without spin, by our plane-wave PAW DFT code. That relaxed each cell's atoms again at its volume, to 0.003 eV/Å, and found its force constants by perturbation theory, at 500 eV and Γ. They were interpolated to 4×4×4 wavevectors, with the long-ranged forces of the Born charges. A mode's diffusivity sums its couplings to the others by the heat flux, and we gave that sum's delta function a Gaussian's standard deviation of 0.94 to 0.98 meV, which is four spacings of the lower half of the modes. The modes have Bose–Einstein statistics, and the structure is frozen at every temperature. Anharmonicity, the long free paths of sound waves, any electrons' heat and a film's interfaces are left out.", "known_error": "It usually reads low, and it failed its check on films. For about 55 bulk oxide glasses at room temperature, it gave a median 0.8 of the measured value, and 0.65 to 1.1 for eight in ten. About a quarter of those were measured as diffusivities, which we multiplied by our own heat capacities. For 19 oxide and nitride films the median was 0.8 too, but that range was 0.5 to 1.6, and it predicted the changes between one laboratory's films no better than assuming none. In–Zn and In–Ga–Zn oxides read 0.45 to 0.75, and no oxide of Hf or Zr could be checked. Other temperatures are nearly unchecked, and the cold values can be much lower still, as Si₃N₄'s was at 100 K.", "numerical_tests": "In tests on three to fourteen oxide cells each, other k-points, a higher cutoff or HSE06 moved the value at 300 K by under 2%. Twice the atoms moved Al₂O₃'s by 2%, and SiO₂'s by −1 ± 8%. VASP's force constants, with our own sum, agreed within 3% in two cells.", "cautions": ["Some of these results are doubtful; see the notes after them."], "at_300_k_w_per_m_k": 0.535, "its_standard_error_over_the_cells": 0.01, "by_cell_at_300_k_w_per_m_k": {"1": 0.546, "2": 0.583, "3": 0.489, "4": 0.513, "5": 0.537, "6": 0.54}, "thermal_diffusivity_at_300_k_mm2_per_s": 0.257, "by_temperature_w_per_m_k": {"100 K": 0.301, "150 K": 0.391, "200 K": 0.455, "250 K": 0.501, "300 K": 0.535, "400 K": 0.578, "500 K": 0.603, "600 K": 0.618}, "notes_on_the_results": {"cautions": ["In cell 1, some interpolated modes away from Γ are imaginary, and are left out."]}}, "minimum_thermal_conductivity": {"method": "Cahill and Pohl's formula, for comparison, with the speeds of sound from Voigt's averages of VASP's r²SCAN+rVV10 elastic constants. For those a learned potential proposed how the ions follow a strain.", "known_error": "For about 75 oxides and nitrides, the value at 300 K was a median 1.0 times the measured one, and 0.7 to 1.6 for eight in ten. Such cells' Young's moduli average about a fifth under the measured ones, so the speeds are probably a tenth low.", "longitudinal_and_transverse_speeds_km_per_s": [3.26, 1.87], "at_300_k_w_per_m_k": 0.6, "at_high_temperature_w_per_m_k": 0.63}, "thermodynamics": {"method": "Our harmonic sums over the same r²SCAN+rVV10 modes of our DFT code, at constant volume.", "known_error": "They weren't checked against measurements. They leave out anharmonicity, expansion, the glass transition and the configurational entropy.", "heat_capacity_j_per_g_k": {"100 K": 0.169, "150 K": 0.235, "200 K": 0.285, "250 K": 0.322, "300 K": 0.349, "400 K": 0.384, "500 K": 0.405, "600 K": 0.417}, "vibrational_entropy_at_300_k_j_per_k_and_mole_of_atoms": 23.3, "zero_point_energy_mev_per_atom": 63.5}, "vibrations": {"method": "Our sums over the same harmonic r²SCAN+rVV10 modes and Allen–Feldman diffusivities of our DFT code, with the cells pooled. A participation ratio is 1 where all atoms share a mode's energy equally.", "known_error": "They weren't checked against measurements. In four cells of various glasses, VASP's wavenumbers agreed within about 5 cm⁻¹ (root mean square). So small a cell describes the lowest band poorly, and overstates a localised mode's participation ratio.", "columns": ["per cent of the modes", "their mean diffusivity in mm²/s", "per cent of the conductivity at 300 K", "their mean participation ratio at Γ", "per cent of the infrared intensity at Γ, by the Born charges of every cell"], "by_wavenumber_per_cm": {"0 to 50": [4.5, 0.496, 11.2, 0.27, 0.4], "50 to 100": [10.5, 0.344, 17.9, 0.3, 1.5], "100 to 150": [10.3, 0.276, 13.8, 0.36, 3.3], "150 to 200": [9.9, 0.233, 11.0, 0.38, 4.7], "200 to 250": [8.8, 0.226, 9.0, 0.37, 7.4], "250 to 300": [8.0, 0.242, 8.5, 0.36, 9.2], "300 to 350": [6.9, 0.247, 7.0, 0.32, 9.1], "350 to 400": [6.0, 0.212, 4.9, 0.27, 5.4], "400 to 450": [5.9, 0.155, 3.3, 0.2, 5.2], "450 to 500": [4.1, 0.13, 1.8, 0.15, 4.8], "500 to 550": [3.2, 0.121, 1.2, 0.12, 6.3], "550 to 600": [3.3, 0.193, 1.7, 0.15, 14.2], "600 to 650": [4.7, 0.252, 3.0, 0.2, 11.6], "650 to 700": [3.6, 0.262, 2.1, 0.21, 7.4], "700 to 750": [3.1, 0.289, 1.8, 0.2, 4.5], "750 to 800": [3.2, 0.222, 1.3, 0.17, 2.4], "800 to 850": [2.1, 0.15, 0.5, 0.1, 1.6], "850 to 900": [1.1, 0.056, 0.1, 0.09, 0.5], "900 to 950": [0.7, 0.019, 0.0, 0.07, 0.5], "950 to 1000": [0.1, 0.008, 0.0, 0.07, 0.0]}}, "dielectric_response": {"method": "Perturbation theory in r²SCAN+rVV10 by our DFT code, on a shifted 2×2×2 mesh, with the ions' part from the harmonic modes at Γ. One soft mode can dominate that part in a cell, so these are medians over every cell.", "known_error": "These weren't themselves checked against measurements. In 356 oxide cells both constants were a median 2% above those of a method in VASP, whose static constant erred by about 25% against measured oxides. That one was 1.6 to 1.8 times too high for five of nine films with much La or Zr, and only 0.4 to 0.6 of the four highest measured constants, those of Nb₂O₅, SrTa₂O₆, LaLuO₃ and a bismuth borate.", "electronic_dielectric_constant": 4.58, "static_dielectric_constant": 24.0, "mean_born_charges_e": {"O": -2.34, "Ta": 6.74, "Te": 4.43}}, "run_times": ["r²SCAN+rVV10 relaxation, perturbation theory with a field and Allen–Feldman sums in our DFT code, 6 runs (96 to 103 atoms): 641 to 835 s each on 16 vCPUs (AMD EPYC)."]}